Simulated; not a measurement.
{"title": "Bi in place of Si, by its depth in Si(001)-2×1, with its top layer of Ge", "sort": "surface segregation", "process": "epitaxy on Si from the vapour, or its doping, pretreatment or contamination", "equation": "Bi (deep) + Si (shallow) → Bi (shallow) + Si (deep)", "surface": "Si(001)-2×1, with its top layer of Ge: rows of dimers, eight to a cell. It is clean.", "series": [{"series": "surface segregation, as the dopant changes (crystal: Si; face: (001)-2×1; cover: none; top layers: with its top layer of Ge; where the dopant replaces only Si, whose outermost layer is the buried second one)", "what_changes": "the dopant", "here": "Bi"}, {"series": "surface segregation, as the top layers change (dopant: Bi; crystal: Si; face: (001)-2×1; cover: none)", "what_changes": "the top layers", "here": "with its top layer of Ge, where the dopant replaces only Si, whose outermost layer is the buried second one"}], "method": {"slab": "The slab has 14 atomic layers, and was built at the bulk's r²SCAN+rVV10 lattice constants. Its lowest two layers are held, as is the underside's ending of H. The top's reconstruction and cover were chosen, and weren't tested against others. The dopant was relaxed from the lattice's sites. No other form, such as an interstitial, was searched for. For this record DFT relaxed all but the 64 held atoms of the slab's 256 (BiGe₁₆Si₂₀₇H₃₂), in a periodic cell of 15.37 by 15.37 Å at 90° (2.36 nm²) that is 32.5 Å high.", "dft": "Plane-wave PAW DFT in our DFT code, with a cutoff of 510 eV (around which the plane waves fade out), the single k-point (0.25, 0.25), Gaussian smearing of 0.02 eV and a dipole correction. Structures were converged on r²SCAN+rVV10's own forces, to 0.03 eV/Å unless a doubt says otherwise, by our optimiser, in which a learned potential only chooses the next point. Each energy is then a single point with a search for lower electronic states, magnetic ones included. The values in HSE06-D3(BJ), rev-vdW-DF2 and RPBE are such single points on r²SCAN+rVV10's structures, and not those methods' own minima or saddles. RPBE has no dispersion term, so can put a state that dispersion binds, as it does a large adsorbed molecule, far too high. The values on a finer k-mesh are single points on the same structures.", "search": "Each slab was relaxed by DFT from the built lattice, with no search for rebuilt forms, so a lower form may exist.", "warnings": "The optimiser's points go through the program's interface for dynamics, which can warn of a trajectory's energy whenever the search jumps to an unrelated structure. A real change of electronic state at a given structure shows against its single point, and is then listed as a doubt."}, "known_errors": ["This sort of step missed our check against measurements. Against 6 measured segregation enthalpies on Si(001) and Ge(001), r²SCAN+rVV10 was off by 0.29 eV on average (53% of their mean size), and too low in 4. On the same structures the error was 0.30 eV (53%) in HSE06-D3(BJ), 0.26 eV (47%) in rev-vdW-DF2, 0.28 eV (51%) in RPBE. Of 9 differences over 0.3 eV between those cases, r²SCAN+rVV10 had the right sign in 8, and was off by 0.39 eV (72%) on average. The references are all one laboratory's, from growth that may not have reached equilibrium, and no compound was checked.", "On our structures, mostly of non-metals, VASP's single points repeated 133 of r²SCAN+rVV10's barriers to 0.008 eV on average (1% of their mean size), and 159 reaction energies to 0.012 eV (1%). A finer k-mesh moved such values by under 0.01 eV on average (under 1%), and by 0.17 eV at most.", "Segregation energies can depend more on the k-mesh than that average, where the dopant gives a carrier. A dopant can also give its carrier to the surface's own states, and its energy then needn't have levelled off by the deep reference's layer.", "Energies are electronic ones, extrapolated to no smearing, with no zero-point, thermal or entropy terms and no spin–orbit coupling. They hold for this slab and coverage, and the slab's size wasn't varied for this case."], "doubts": ["Some of these results are doubtful; see the notes after them."], "values": [{"quantity": "segregation energy to the second atomic layer", "definition": "The neutral slab's energy with the Bi atom there, less that with it in the ninth atomic layer, so it's negative where the shallower site is favoured. There is one Bi atom to 236 Å² of the face, so neither state is the dilute bulk's. A state whose carrier was spread out was also relaxed from the structure and moments of one in which it's trapped.", "eV": {"r²SCAN+rVV10": -0.93, "HSE06-D3(BJ)": -0.89, "rev-vdW-DF2": -0.92, "RPBE": -0.97, "r²SCAN+rVV10 on a finer k-mesh": -0.84}, "agreement": "The slab's 3 methods with dispersion agree on the sign, and span 0.04 eV, or 4% of r²SCAN+rVV10's value. RPBE, without dispersion, has the same sign as r²SCAN+rVV10."}, {"quantity": "segregation energy to the third atomic layer (between the dimer rows)", "definition": "As for the value before, at this site.", "eV": {"r²SCAN+rVV10": -0.46, "HSE06-D3(BJ)": -0.41, "rev-vdW-DF2": -0.45, "RPBE": -0.46, "r²SCAN+rVV10 on a finer k-mesh": -0.45}, "agreement": "The slab's 3 methods with dispersion agree on the sign, and span 0.05 eV, or 11% of r²SCAN+rVV10's value. RPBE, without dispersion, has the same sign as r²SCAN+rVV10."}, {"quantity": "segregation energy to the third atomic layer (under a dimer row)", "definition": "As for the value before, at this site.", "eV": {"r²SCAN+rVV10": -0.24, "HSE06-D3(BJ)": -0.13, "rev-vdW-DF2": -0.28, "RPBE": -0.25, "r²SCAN+rVV10 on a finer k-mesh": -0.23}, "agreement": "The slab's 3 methods with dispersion agree on the sign, and span 0.15 eV, or 63% of r²SCAN+rVV10's value. RPBE, without dispersion, has the same sign as r²SCAN+rVV10."}, {"quantity": "segregation energy to the fourth atomic layer (between the dimer rows)", "definition": "As for the value before, at this site.", "eV": {"r²SCAN+rVV10": -0.41, "HSE06-D3(BJ)": -0.39, "rev-vdW-DF2": -0.39, "RPBE": -0.39, "r²SCAN+rVV10 on a finer k-mesh": -0.4}, "agreement": "The slab's 3 methods with dispersion agree on the sign, and span 0.02 eV, or 5% of r²SCAN+rVV10's value. RPBE, without dispersion, has the same sign as r²SCAN+rVV10."}, {"quantity": "segregation energy to the fourth atomic layer (under a dimer row)", "definition": "As for the value before, at this site.", "eV": {"r²SCAN+rVV10": -0.25, "HSE06-D3(BJ)": -0.22, "rev-vdW-DF2": -0.22, "RPBE": -0.22, "r²SCAN+rVV10 on a finer k-mesh": -0.25}, "agreement": "The slab's 3 methods with dispersion agree on the sign, and span 0.03 eV, or 12% of r²SCAN+rVV10's value. RPBE, without dispersion, has the same sign as r²SCAN+rVV10."}, {"quantity": "segregation energy to the sixth atomic layer", "definition": "As for the value before, at this site.", "eV": {"r²SCAN+rVV10": -0.14, "HSE06-D3(BJ)": -0.15, "rev-vdW-DF2": -0.14, "RPBE": -0.14, "r²SCAN+rVV10 on a finer k-mesh": -0.14}, "agreement": "The slab's 3 methods with dispersion agree on the sign, and span 0.01 eV, or 7% of r²SCAN+rVV10's value. RPBE, without dispersion, has the same sign as r²SCAN+rVV10."}], "notes": ["HSE06-D3(BJ)'s values are less sure, since the program warned of the state “Bi in the third atomic layer (between the dimer rows)”, the state “Bi in the third atomic layer (under a dimer row)”, the state “Bi in the fourth atomic layer (between the dimer rows)”, the state “Bi in the fourth atomic layer (under a dimer row)”, the state “Bi in the sixth atomic layer” and the state “Bi in the ninth atomic layer” (gap may close)."], "states": {"about": "All of these are r²SCAN+rVV10's, unless a key names another method. An atom's number is its place in the cell, and a bonded neighbour is any atom within about 1.3 times the sum of the covalent radii, which at a saddle can be a mere contact. Bader's charges are left out where their basins were doubtful, and on a slab with covalent bonds between like atoms, where their signs can mislead. Löwdin's are on another scale, and are too positive by the electrons that their orbitals miss, as their mean shows. Atoms' moments are Hirshfeld's. A slab's gap and edges are those of the whole thin slab at its k-points, surface states and underside included, so they aren't the material's own. Those points omit Γ, so they can overstate even the slab's gap, and serve only to compare states. The dipole is the whole cell's, and is positive where its positive end is on top.", "each": [{"state": "Bi in the second atomic layer", "formula": "BiGe₁₆Si₂₀₇H₃₂", "forms_relaxed_by_dft": 5, "bonded_neighbours_Å": {"Bi23": "Si38 2.66, Si39 2.66, Ge11 2.77, Ge7 2.78"}, "loewdin_charges_e": {"Bi23": 0.32, "mean of all atoms": 0.04}, "moments_muB": {"cell": 1.0, "Ge12": 0.5}, "gap_eV": {"r²SCAN+rVV10": 0.56, "HSE06-D3(BJ)": 0.85}, "band_edges_from_the_vacuum_eV": {"r²SCAN+rVV10": {"highest_filled": -5.06, "lowest_empty": -4.5}, "HSE06-D3(BJ)": {"highest_filled": -5.1, "lowest_empty": -4.25}}, "dipole_e_Å": -0.13, "positions_Å": "Ge7 8.29 3.58 25.13; Ge11 8.23 8.01 25.19; Bi23 7.68 5.81 23.59; Si38 5.59 5.76 21.95; Si39 9.65 5.77 21.79"}, {"state": "Bi in the third atomic layer (between the dimer rows)", "formula": "BiGe₁₆Si₂₀₇H₃₂", "forms_relaxed_by_dft": 5, "bonded_neighbours_Å": {"Bi38": "Si23 2.65, Si22 2.65, Si54 2.66, Si58 2.66"}, "loewdin_charges_e": {"Bi38": 0.31, "mean of all atoms": 0.04}, "moments_muB": {"cell": 1.0}, "gap_eV": {"r²SCAN+rVV10": 0.16, "HSE06-D3(BJ)": 0.21}, "band_edges_from_the_vacuum_eV": {"r²SCAN+rVV10": {"highest_filled": -4.61, "lowest_empty": -4.45}, "HSE06-D3(BJ)": {"highest_filled": -4.45, "lowest_empty": -4.24}}, "dipole_e_Å": -0.19, "positions_Å": "Si22 3.49 5.92 23.53; Si23 8.04 5.61 23.53; Bi38 5.77 5.77 22.18; Si54 5.75 3.67 20.55; Si58 5.78 7.86 20.55"}, {"state": "Bi in the third atomic layer (under a dimer row)", "formula": "BiGe₁₆Si₂₀₇H₃₂", "forms_relaxed_by_dft": 2, "bonded_neighbours_Å": {"Bi39": "Si55 2.63, Si59 2.63, Si24 2.68, Si23 2.69, Ge11 3.24, Ge8 3.25"}, "loewdin_charges_e": {"Bi39": 0.37, "mean of all atoms": 0.04}, "moments_muB": {"cell": 1.0, "Ge8": 0.16, "Ge11": 0.15}, "gap_eV": {"r²SCAN+rVV10": 0.16, "HSE06-D3(BJ)": 0.26}, "band_edges_from_the_vacuum_eV": {"r²SCAN+rVV10": {"highest_filled": -4.62, "lowest_empty": -4.46}, "HSE06-D3(BJ)": {"highest_filled": -4.5, "lowest_empty": -4.24}}, "dipole_e_Å": -0.21, "positions_Å": "Ge8 10.66 3.84 24.23; Ge11 8.56 7.69 24.23; Si23 7.58 5.64 23.60; Si24 11.64 5.89 23.60; Bi39 9.61 5.77 21.84; Si55 9.59 3.62 20.33; Si59 9.63 7.92 20.33"}, {"state": "Bi in the fourth atomic layer (between the dimer rows)", "formula": "BiGe₁₆Si₂₀₇H₃₂", "forms_relaxed_by_dft": 5, "bonded_neighbours_Å": {"Bi58": "Si75 2.64, Si42 2.65, Si38 2.65, Si74 2.65"}, "loewdin_charges_e": {"Bi58": 0.31, "mean of all atoms": 0.04}, "moments_muB": {"cell": 1.0}, "gap_eV": {"r²SCAN+rVV10": 0.15, "HSE06-D3(BJ)": 0.22}, "band_edges_from_the_vacuum_eV": {"r²SCAN+rVV10": {"highest_filled": -4.63, "lowest_empty": -4.48}, "HSE06-D3(BJ)": {"highest_filled": -4.47, "lowest_empty": -4.25}}, "dipole_e_Å": -0.27, "positions_Å": "Si38 5.75 5.53 22.26; Si42 5.75 9.84 22.26; Bi58 5.80 7.69 20.72; Si74 3.71 7.69 19.08; Si75 7.85 7.69 19.06"}, {"state": "Bi in the fourth atomic layer (under a dimer row)", "formula": "BiGe₁₆Si₂₀₇H₃₂", "forms_relaxed_by_dft": 2, "bonded_neighbours_Å": {"Bi59": "Si76 2.61, Si75 2.63, Si43 2.65, Si39 2.65"}, "loewdin_charges_e": {"Bi59": 0.27, "mean of all atoms": 0.04}, "moments_muB": {"cell": 1.0, "Ge11": 0.18, "Ge8": 0.12, "Ge16": 0.12}, "gap_eV": {"r²SCAN+rVV10": 0.19, "HSE06-D3(BJ)": 0.32}, "band_edges_from_the_vacuum_eV": {"r²SCAN+rVV10": {"highest_filled": -4.7, "lowest_empty": -4.51}, "HSE06-D3(BJ)": {"highest_filled": -4.6, "lowest_empty": -4.28}}, "dipole_e_Å": -0.25, "positions_Å": "Si39 9.61 5.49 22.06; Si43 9.61 9.89 22.06; Bi59 9.65 7.68 20.58; Si75 7.48 7.69 19.09; Si76 11.79 7.69 19.09"}, {"state": "Bi in the sixth atomic layer", "formula": "BiGe₁₆Si₂₀₇H₃₂", "forms_relaxed_by_dft": 5, "bonded_neighbours_Å": {"Bi87": "Si102 2.61, Si75 2.62, Si71 2.62, Si103 2.63"}, "loewdin_charges_e": {"Bi87": 0.31, "mean of all atoms": 0.04}, "moments_muB": {"cell": 1.0}, "gap_eV": {"r²SCAN+rVV10": 0.14, "HSE06-D3(BJ)": 0.22}, "band_edges_from_the_vacuum_eV": {"r²SCAN+rVV10": {"highest_filled": -4.64, "lowest_empty": -4.49}, "HSE06-D3(BJ)": {"highest_filled": -4.48, "lowest_empty": -4.26}}, "dipole_e_Å": -0.47, "positions_Å": "Si71 7.63 3.62 19.39; Si75 7.67 7.91 19.39; Bi87 7.66 5.77 17.88; Si102 5.56 5.77 16.32; Si103 9.81 5.77 16.38"}, {"state": "Bi in the ninth atomic layer", "formula": "BiGe₁₆Si₂₀₇H₃₂", "forms_relaxed_by_dft": 5, "bonded_neighbours_Å": {"Bi139": "Si122 2.62, Si151 2.62, Si155 2.62, Si123 2.62"}, "loewdin_charges_e": {"Bi139": 0.31, "mean of all atoms": 0.04}, "moments_muB": {"cell": 1.0}, "gap_eV": {"r²SCAN+rVV10": 0.12, "HSE06-D3(BJ)": 0.19}, "band_edges_from_the_vacuum_eV": {"r²SCAN+rVV10": {"highest_filled": -4.64, "lowest_empty": -4.51}, "HSE06-D3(BJ)": {"highest_filled": -4.48, "lowest_empty": -4.28}}, "dipole_e_Å": -0.77, "positions_Å": "Si122 5.54 7.69 15.29; Si123 9.83 7.69 15.33; Bi139 7.70 7.69 13.80; Si151 7.69 5.56 12.28; Si155 7.69 9.81 12.28"}]}, "notes_on_the_results": {"doubts": ["In the deep reference the dopant's carrier is spread out, while with the dopant in some shallower sites it's trapped on one other atom. Those values include that trapping, which a hybrid tends to favour.", "In the deep reference the dopant's carrier lies mostly on atoms of the surface. So that is no neutral dopant in the bulk, and each value depends on the reference's depth, through the two charges' attraction."]}, "run_times": ["a run of our DFT code that needed more memory, 29 runs (256 atoms): 345 to 1,608 s each on 16 vCPUs (AMD EPYC, Intel Xeon).", "r²SCAN+rVV10 relaxation in our DFT code, with the learned potential PET-MAD choosing the steps, 29 runs (256 atoms): 279 to 1,550 s each on 32 vCPUs (AMD EPYC, Intel Xeon).", "r²SCAN+rVV10 single point in our DFT code, with a search for lower electronic states, 29 runs (256 atoms): 344 to 1,253 s each on 16 vCPUs (AMD EPYC, AMD EPYC 9755, Intel Xeon, Intel Xeon 6975P-C, Intel Xeon Platinum 8488C).", "rev-vdW-DF2 single point in our DFT code, with a search for lower electronic states, 7 runs (256 atoms): 344 to 682 s each on 16 vCPUs (AMD EPYC, Intel Xeon 6975P-C).", "RPBE single point in our DFT code, with a search for lower electronic states, 7 runs (256 atoms): 340 to 687 s each on 16 vCPUs (AMD EPYC, AMD EPYC 9755, Intel Xeon, Intel Xeon 6975P-C).", "HSE06-D3(BJ) single point in our DFT code, with a search for lower electronic states, 4 runs (256 atoms): 42 to 45 s each on one H100.", "a run of our DFT code that needed more memory, 7 runs (256 atoms): 718 to 1,411 s each on 60 vCPUs (AMD EPYC).", "r²SCAN+rVV10 single point in our DFT code, with a search for lower electronic states, 7 runs (256 atoms): 895 to 2,183 s each on 32 vCPUs (AMD EPYC).", "HSE06-D3(BJ) single point in our DFT code, with a search for lower electronic states, 3 runs (256 atoms): 796 to 1,055 s each on 32 vCPUs (AMD EPYC)."]}